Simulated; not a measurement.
{"title": "HF splitting its H–F bond, from starts over AlF and N, on AlN(10-10), with one F on each top Al and one H on each top N", "sort": "a cation's further halogenation", "process": "chemical etching, by neutral molecules or atoms in a vacuum, with no ions, light or solvent", "equation": "*AlF + HF(g) → *AlF–F + H (on 1 N)", "notation": "A star marks an atom that is bound to the rest of the solid, a dot a dangling bond, and (g) one molecule or atom in the gas. A cation is written with every halogen that touches it, shared ones included, and without its other anions, so that isn't its valence.", "surface": "AlN(10-10), with one F on each top Al and one H on each top N.", "molecules": ["HF, hydrogen fluoride"], "series": [{"series": "A molecule parts over two of the surface's atoms (the proton's relay: none; the surface: AlN(10-10), with one F on each top Al and one H on each top N; the site: 1; the cation's halogens: F; the atoms to which its halves are drawn: Al and N)", "what_changes": "the etchant", "here": "HF"}, {"series": "A molecule parts over two of the surface's atoms (the etchant: HF; the surface: AlN(10-10), with one F on each top Al and one H on each top N; the site: 1; the cation's halogens: F; the atoms to which its halves are drawn: Al and N)", "what_changes": "the proton's relay", "here": "none"}, {"series": "A molecule parts over two of the surface's atoms (the etchant: HF; the proton's relay: none; the cation's halogens: F; the atoms to which its halves are drawn: a cation and N)", "what_changes": "the surface and its site", "here": "AlN(10-10), with one F on each top Al and one H on each top N; site 1, Al and N"}], "method": {"slab": "The slab was cut from the bulk crystal, with 4 bilayers and the same ending on its back. That and the lowest 2 bilayers are held. The best arrangements from annealing with the learned potential PET-MAD-S were at most 0.01 eV lower in DFT. For this record DFT relaxed all but the 60 held atoms of the slab's 120 (Al₄₈N₄₈H₁₂F₁₂), in a periodic cell of 10.56 by 9.95 Å at 118° (0.93 nm²) that is 27.5 Å high. The cell's sides and the held atoms' places were set beforehand, with our DFT code, another plane-wave PAW code.", "dft": "Plane-wave PAW DFT in VASP 6.6.1, with a cutoff of 500 eV, the Γ point alone, Gaussian smearing of 0.01 eV and a dipole correction. Each gas is one molecule in a box, at the same cutoff. The PAW datasets are VASP's Al, F_GW_new, H_GW and N_GW_new, whose projectors are applied in real space on slabs. Structures were converged on r²SCAN+rVV10's own forces, to 0.03 eV/Å unless a doubt says otherwise, by our optimiser, in which a learned potential only chooses the next point. Each energy is then a single point from a fresh start, with its total moment held at a whole number. Where a closed shell on a slab had orbitals that polarise easily, or a narrow gap, a start with opposed moments was tried too, and a triplet if that won, if the gap was narrow or, in r²SCAN+rVV10, if one atom had filled and empty levels close together. A molecule with a small gap was tried at other total moments. Other methods began from r²SCAN+rVV10's moments, and on a slab kept an open shell's total. The lowest state is given, and that search can miss a lower one. The values in HSE06-D3(BJ), rev-vdW-DF2 and RPBE are such single points on r²SCAN+rVV10's structures, and not those methods' own minima or saddles. RPBE has no dispersion term, so can put a state that dispersion binds, as it does a large adsorbed molecule, far too high. The values on a finer k-mesh are single points on the same structures. Short launches in RPBE start each run, seed its spins, and print the charges of r²SCAN+rVV10's orbitals, which they then hold still. Their energies and forces, of which VASP can warn, aren't used. HSE06's exact exchange is on VASP's coarser grid (PRECFOCK = Fast), which by an estimate puts about 1% of such cases off by 0.02 to 0.05 eV, or over 10% of a small value.", "search": "Paths were searched with the potential PET-MAD (PET-MAD-S 1.6, learned from r²SCAN without spin), with D3(BJ) added. From 2 choices of reacting atoms it relaxed 101 poses with the bonds half made, tried to climb from 7 of them to saddles, and drove the bonds from 10 other starts, and found 11 paths, repeats included. 3 of the lowest paths were then tried in DFT. The record gives one that runs downhill from the gas if there is one, and otherwise the lowest, preferring those without side reactions. Each saddle has a negative curvature in DFT, and was followed down on both sides. A lower path, or another reaction altogether, may exist. Any barrier between the gas and the path's start wasn't searched for in DFT. Beside those counts, a second search from 26 new starts, with another learned potential, offered DFT two further paths.", "zero_point_terms": "They are harmonic, from the vibrations of 11 atoms at and around the reacting bonds, with all the others held. DFT's are from central differences of 0.03 Å, which soften the turning of an X–H, so that a free H₂'s or HF's reads up to about 200i cm⁻¹. "}, "known_errors": ["This sort of step hasn't been checked against measurements. Where 17 saddles from the same search were set against experiments, mostly for small molecules on silicon and metals, r²SCAN+rVV10's energy from the gas was off by 0.38 eV on average (70% of their mean size), and too low in 16. These checks, and any counts of repeated searches, are from calculations in our DFT code, another code. The quickest 26 of 28 steps that were searched afresh in both codes had the same sort of outcome, though in one a search found only a part of the path. Their r²SCAN+rVV10 barriers and other energies differed by a mean 0.018 eV (under 2%), and by at most 0.05 eV but for two reaction energies (0.13 and 0.28 eV), whose searches probably found different products. The other 2 weren't compared.", "In a random 44 steps with a whole barrier, a harder search from another seed moved that by a mean 0.04 eV (3%), and lowered no highest saddle by over 0.05 eV, but in two it found only a barrier 0.3 or 0.5 eV (5 or 48%) higher. Of eight with a partial or stray path, it lowered one by 1.05 eV (75% of those barriers' mean). Of 11 with no barrier, it gave a saddle in one. ", "Energies are electronic ones, extrapolated to no smearing, with no zero-point, thermal or entropy terms and no spin–orbit coupling. They hold for this slab and coverage, and the slab's size wasn't varied for this case."], "doubts": ["Some of these results are doubtful; see the notes after them."], "reacting_bonds": {"mechanism_searched": "The molecule's F goes to Al. Its H is drawn towards N, but may end elsewhere.", "site_and_mechanism": "over two bonded atoms", "bonds_to_form": ["Al85–F121"], "bonds_to_break": ["F121–H122"], "pairs_that_the_search_drew_together": ["N81–H122"], "bonds_free_to_break_or_stay": ["Al85–N81"]}, "outcome": "One saddle was found on the path.", "values": [{"quantity": "barrier, for a later part of the step", "definition": "The energy of the saddle less that of the adsorbed complex. The path itself starts 0.56 eV above the latter, and no barrier between those two was calculated.", "eV": {"r²SCAN+rVV10": 1.59, "HSE06-D3(BJ)": 1.74, "rev-vdW-DF2": 1.64, "RPBE": 1.96, "r²SCAN+rVV10 on a finer k-mesh": 1.58}, "agreement": "The slab's 3 methods with dispersion span 0.15 eV, or 9% of r²SCAN+rVV10's value.", "zero_point_term_to_add_eV": {"r²SCAN+rVV10": -0.06}}, {"quantity": "saddle's energy from the gas, for a later part of the step", "definition": "The energy of the saddle less that of the reactants apart. It's negative where the saddle lies below the gas's level.", "eV": {"r²SCAN+rVV10": 1.02, "HSE06-D3(BJ)": 1.26, "rev-vdW-DF2": 1.18, "RPBE": 1.81, "r²SCAN+rVV10 on a finer k-mesh": 1.01}, "agreement": "The slab's 3 methods with dispersion agree on the sign, and span 0.24 eV, or 24% of r²SCAN+rVV10's value. RPBE, without dispersion, has the same sign as r²SCAN+rVV10.", "zero_point_term_to_add_eV": {"r²SCAN+rVV10": 0.01}}, {"quantity": "reverse barrier, for a part of the step", "definition": "The energy of the saddle less that of the path's end.", "eV": {"r²SCAN+rVV10": 1.05, "HSE06-D3(BJ)": 1.04, "rev-vdW-DF2": 1.01, "RPBE": 1.11, "r²SCAN+rVV10 on a finer k-mesh": 1.05}, "agreement": "The slab's 3 methods with dispersion span 0.04 eV, or 4% of r²SCAN+rVV10's value.", "zero_point_term_to_add_eV": {"r²SCAN+rVV10": -0.09}}, {"quantity": "adsorption energy", "definition": "The energy of the adsorbed complex less that of the reactants apart. It's negative where the gas binds, before it reacts. Only places near the reacting sites were searched.", "eV": {"r²SCAN+rVV10": -0.57, "HSE06-D3(BJ)": -0.48, "rev-vdW-DF2": -0.46, "RPBE": -0.15, "r²SCAN+rVV10 on a finer k-mesh": -0.57}, "agreement": "The slab's 3 methods with dispersion agree on the sign, and span 0.11 eV, or 19% of r²SCAN+rVV10's value. RPBE, without dispersion, has the same sign as r²SCAN+rVV10.", "zero_point_term_to_add_eV": {"r²SCAN+rVV10": 0.07}}, {"quantity": "reaction energy", "definition": "The energy of the path's end less that of the reactants apart. It's negative where the step releases energy. The product is the minimum in which this path ends, and may not be the lowest.", "eV": {"r²SCAN+rVV10": -0.03, "HSE06-D3(BJ)": 0.22, "rev-vdW-DF2": 0.17, "RPBE": 0.7, "r²SCAN+rVV10 on a finer k-mesh": -0.03}, "agreement": "The slab's 3 methods with dispersion lie on both sides of zero, and span 0.25 eV.", "zero_point_term_to_add_eV": {"r²SCAN+rVV10": 0.1}}], "notes": ["A separate search over sites and conformers found no product of this equation alone that lies more than 0.05 eV below this path's."], "states": {"about": "All of these are r²SCAN+rVV10's, unless a key names another method. An atom's number is its place in the cell, and a bonded neighbour is any atom within about 1.3 times the sum of the covalent radii, which at a saddle can be a mere contact. Energies count from the surface before the step, with any arriving gas far away. An imaginary wavenumber is from DFT's curvature along a direction that the optimiser's model gave, so its size is roughly a lower limit. Stiff vibrations are the harmonic ones above 1300 cm⁻¹, of the atoms around the reacting bonds alone. A slab's gap and edges are those of the whole thin slab at its k-points, surface states and underside included, so they aren't the material's own. Where a molecule has no bound empty level, its LUMO is a state of its box. The dipole is the whole cell's, and is positive where its positive end is on top. Bader's charges are from VASP's smooth valence density, in basins that critic2 found, and in tests lay up to 0.23 e from those of our DFT code (about 6% of Si's, and 10% of H's). ", "in_order": [{"state": "the surface before the step", "is": "a minimum", "lengths_Å": {"Al85–N81": 1.89}, "stiff_vibrations_per_cm": [3359], "bonded_neighbours_Å": {"N81": "Al63 1.88, Al75 1.88, Al85 1.89, Al87 1.89", "Al85": "F97 1.66, N79 1.89, N81 1.89, N91 1.89"}, "bader_charges_e": {"N81": -2.4, "Al85": 2.44}, "gap_eV": {"r²SCAN+rVV10": 5.27, "HSE06-D3(BJ)": 6.05}, "band_edges_from_the_vacuum_eV": {"r²SCAN+rVV10": {"highest_filled": -8.55, "lowest_empty": -3.28}, "HSE06-D3(BJ)": {"highest_filled": -9.18, "lowest_empty": -3.14}}, "dipole_e_Å": 0.0}, {"state": "the arriving gas", "is": "a molecule of HF", "lengths_Å": {"F121–H122": 0.92}, "stiff_vibrations_per_cm": [4055], "bonded_neighbours_Å": {"F121": "H122 0.92", "H122": "F121 0.92"}, "bader_charges_e": {"F121": -0.77, "H122": 0.77}, "homo_lumo_gap_eV": {"r²SCAN+rVV10": 9.72, "HSE06-D3(BJ)": 10.73}}, {"state": "the adsorbed complex", "is": "a minimum off the path, the lowest that was found with the gas whole, which may lie at another site", "energy_eV": -0.57, "lengths_Å": {"F121–H122": 0.94, "H122–F99": 1.76, "F121–H106": 2.0}, "stiff_vibrations_per_cm": [3356, 3695], "bonded_neighbours_Å": {"F99": "Al87 1.68", "H106": "N94 1.03", "F121": "H122 0.94", "H122": "F121 0.94"}, "bader_charges_e": {"F99": -0.86, "H106": 0.5, "F121": -0.81, "H122": 0.8, "sum over the atoms from the gas": -0.01}, "gap_eV": {"r²SCAN+rVV10": 5.28, "HSE06-D3(BJ)": 6.05}, "dipole_e_Å": -0.01}, {"state": "the path's start", "is": "a minimum", "energy_eV": -0.01, "lengths_Å": {"Al85–F121": 1.92, "F121–H122": 1.04, "N81–H122": 2.65, "Al85–N81": 2.0}, "other_bonds_since_the_reactants": "Al90–F97 and F99–H122 formed"}, {"state": "the saddle", "is": "a saddle", "energy_eV": 1.02, "lengths_Å": {"Al85–F121": 1.84, "F121–H122": 1.06, "N81–H122": 1.5, "Al85–N81": 2.14}, "angles_deg": {"H122–F121–Al85": 80, "N81–Al85–F121": 75}, "imaginary_wavenumber_per_cm": 646, "stiff_vibrations_per_cm": [2079, 3331], "bonded_neighbours_Å": {"N81": "Al75 1.91, Al87 1.92, Al63 1.96, Al85 2.14", "Al85": "F97 1.78, F121 1.84, N79 1.86, N91 1.87, N81 2.14", "F121": "H122 1.06, Al85 1.84", "H122": "F121 1.06"}, "bader_charges_e": {"N81": -2.31, "Al85": 2.46, "F121": -0.8, "H122": 0.65, "sum over the atoms from the gas": -0.14}, "gap_eV": {"r²SCAN+rVV10": 5.25, "HSE06-D3(BJ)": 6.02}, "dipole_e_Å": 0.13, "other_bonds_since_the_reactants": "Al90–F97 formed"}, {"state": "the path's end", "is": "a minimum", "energy_eV": -0.03, "lengths_Å": {"Al85–F121": 1.67, "F121–H122": 2.01, "N81–H122": 1.01, "Al85–N81": 3.07}, "stiff_vibrations_per_cm": [3237, 3614], "bonded_neighbours_Å": {"N81": "H122 1.01, Al63 1.87, Al75 1.88, Al87 1.89", "Al85": "F121 1.67, F97 1.68, N91 1.87, N79 1.90", "F121": "Al85 1.67", "H122": "N81 1.01"}, "bader_charges_e": {"N81": -2.0, "Al85": 2.46, "F121": -0.85, "H122": 0.36, "sum over the atoms from the gas": -0.49}, "gap_eV": {"r²SCAN+rVV10": 5.27, "HSE06-D3(BJ)": 6.04}, "dipole_e_Å": 0.03, "other_bonds_since_the_reactants": "Al90–F97 formed"}]}, "structures": {"about": "Positions in Å of the reacting groups and the atoms that hold them, with the vacuum along +z. The minima and saddles are r²SCAN+rVV10's. The slab is periodic in its plane, so two bonded atoms may be printed a cell apart.", "the path's start": "Al63 -0.80 8.03 13.85; Al75 0.36 5.88 15.63; N79 -3.21 6.03 15.59; N81 -0.55 7.53 15.67; Al85 -2.27 7.29 16.67; Al87 0.59 8.80 16.43; N91 -3.02 9.02 16.46; F97 -3.55 6.87 17.88; F99 0.73 8.29 18.11; F121 -1.22 7.09 18.26; H122 -0.32 7.61 18.31", "the saddle": "Al63 -0.79 8.03 13.89; Al75 0.40 5.84 15.62; N79 -3.25 6.02 15.60; N81 -0.51 7.51 15.75; Al85 -2.43 7.28 16.69; Al87 0.65 8.85 16.49; N91 -3.05 9.03 16.46; F97 -3.65 6.90 17.91; F99 0.95 8.34 18.06; F121 -1.20 6.94 18.02; H122 -0.55 7.21 17.23", "the path's end": "Al63 -0.76 8.06 13.76; Al75 0.44 5.82 15.59; N79 -3.30 6.07 15.77; N81 -0.28 7.56 15.49; Al85 -2.83 7.25 17.18; Al87 0.68 8.80 16.54; N91 -3.09 8.99 16.55; F97 -4.06 6.95 18.27; F99 1.02 8.27 18.08; F121 -1.38 6.92 17.94; H122 -1.13 7.42 16.02"}, "notes_on_the_results": {"doubts": ["The path's start lies 0.56 eV above the adsorbed complex. No path up to it was converged, so a higher saddle may lie there.", "By the path's start F97 has already moved by over 1 Å, with Al90–F97 formed. No saddle was located for that, and one may lie higher."]}, "run_times": ["search for the step's paths with the learned potential PET-MAD and D3(BJ) (122 atoms): 1,603 s on 16 vCPUs (Intel Xeon).", "starts for a second search with the learned potential PET-MAD and D3(BJ) (122 atoms): 468 s on 8 vCPUs (AMD EPYC).", "searches for saddles and their ends with a learned potential, and not DFT (122 atoms): 137 s on one shared H100.", "single points on a second search's paths with the learned potential PET-MAD and D3(BJ) (122 atoms): 111 s on 4 vCPUs (AMD EPYC).", "r²SCAN+rVV10 relaxation in VASP, with the learned potential PET-MAD choosing the steps, 5 runs (120 to 122 atoms): 208 to 878 s each on 32 vCPUs (AMD EPYC, Intel Xeon).", "r²SCAN+rVV10 single point in VASP, after a rough start in RPBE, 12 runs (120 to 122 atoms): 181 to 517 s each on 32 vCPUs (AMD EPYC, Intel Xeon).", "r²SCAN+rVV10 relaxation of a molecule in VASP, with the learned potential PET-MAD choosing the steps (2 atoms): 112 s on 8 vCPUs (AMD EPYC).", "r²SCAN+rVV10 single point of a molecule in VASP, after a rough start in RPBE, 2 runs (2 atoms): 38 to 94 s each on 8 vCPUs (AMD EPYC).", "r²SCAN+rVV10 search for saddles and their ends in VASP, with the learned potential PET-MAD choosing the steps (122 atoms): 3,528 s on 32 vCPUs (AMD EPYC).", "search for the lowest product with the learned potential PET-MAD and D3(BJ) (122 atoms): 422 s on 16 vCPUs (AMD EPYC).", "rev-vdW-DF2 single point of a molecule in VASP, after a rough start in RPBE (2 atoms): 34 s on 8 vCPUs (AMD EPYC).", "RPBE single point of a molecule in VASP, after a rough start in RPBE (2 atoms): 20 s on 8 vCPUs (AMD EPYC).", "HSE06-D3(BJ) single point of a molecule in VASP, after a rough start in RPBE (2 atoms): 30 s on 8 vCPUs (AMD EPYC).", "rev-vdW-DF2 single point in VASP, after a rough start in RPBE, 4 runs (120 to 122 atoms): 112 to 179 s each on 16 vCPUs (AMD EPYC).", "RPBE single point in VASP, after a rough start in RPBE, 4 runs (120 to 122 atoms): 97 to 120 s each on 16 vCPUs (AMD EPYC, Intel Xeon).", "HSE06-D3(BJ) single point in VASP, after a rough start in RPBE, 4 runs (120 to 122 atoms): 237 to 385 s each on 32 vCPUs (AMD EPYC).", "r²SCAN+rVV10 force constants by finite differences in VASP, 4 runs (120 to 122 atoms): 2,674 to 3,379 s each on 32 vCPUs (AMD EPYC).", "r²SCAN+rVV10 force constants by finite differences in VASP (2 atoms): 263 s on 8 vCPUs (AMD EPYC)."]}